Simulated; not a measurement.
{"formula": "Na2IrO3", "space_group": "C2/m", "property": "the optical frequencies, with the atoms that move in each", "method": {"name": "lattice dynamics at Γ, starting from the crystal as relaxed in RPBE", "program": "our DFT code", "run_in": "RPBE", "as_run": ["Our DFT code calculated the vibrations at Γ by perturbation theory in RPBE, for the relaxed crystal, in its magnetic order."], "in_general": "The harmonic frequencies at the zone centre of the primitive cell are calculated in the ground state's own method and magnetic order, for a metal or an insulator. They leave out the longitudinal shift, anharmonicity and the rest of the zone, so they can't show that a crystal is stable. Against 15 or more crystals' measurements, r²SCAN's and HSE06's highest frequency was typically 2 or 3% off, more if soft. Our DFT code gives the force constants, or VASP the forces on displaced atoms, from which our own scripts take them. The scripts impose the crystal's symmetry and the acoustic sum rule, and find the modes.", "caveats": ["The ground state's runs didn't search the filling of the open d or f shell, so a state of lower energy, perhaps with a gap, may have been missed."]}, "notes": ["Our DFT code calculated the vibrations at Γ by perturbation theory in RPBE, for the relaxed crystal, in its magnetic order."], "structure": {"cell": {"a": 5.59, "b": 9.67, "c": 5.737, "beta": 109.46}, "sites": [["Na", "2a", 0, 0, 0], ["Na", "2d", 0, 0.5, 0.5], ["Na", "4g", 0, 0.3384, 0], ["Ir", "4h", 0, 0.1669, 0.5], ["O", "4i", 0.1981, 0, 0.7036], ["O", "8j", 0.2455, 0.1863, 0.2995]], "relaxed_in": "RPBE", "starting_structure": "a calculated one from the Materials Project"}, "values": {"lowest_optical_vibration_at_Γ_in_cm⁻¹": 98, "highest_vibration_at_Γ_without_the_longitudinal_shift_in_cm⁻¹": 530}, "notes_on_the_results": {"notes": ["Optical vibrations at Γ in cm⁻¹, each with the element that has the largest share of its kinetic energy: 98 (88% Na), 126 (88% Na), 132 (78% Na), 146 (49% Ir), 160 (52% Na), 182 (49% Ir), 185 (91% Na), 188 (87% Na), 191 (82% Ir), 218 (74% Na), 219 (50% Ir), 226 (79% Na), 238 (96% Na), 242 (88% Na), 246 (88% Na), 333 (97% O), 334 (70% O), 336 (87% O), 364 (90% O), 368 (90% O), 378 (98% O), 383 (85% O), 386 (76% O), 404 (95% O), 414 (99% O), 417 (99% O), 430 (98% O), 436 (98% O), 436 (100% O), 456 (80% O), 464 (93% O), 468 (92% O), 530 (100% O).", "Each element's frequency in cm⁻¹, if one of its atoms moved in every primitive cell, all in step, with the other atoms held, as a root mean square over sites and directions: Na 208, Ir 193 and O 398. The root mean square of all the frequencies at Γ, with the three acoustic ones as zero, is 316 cm⁻¹."]}, "run_times": {"this_calculation": ["Our DFT code, RPBE DFPT Γ-point phonons with their ground state (24 atoms, 324 k-points, spin-polarised): 1.7 h on 16 vCPUs (AMD EPYC)."]}}